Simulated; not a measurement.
{"formula": "CeNbO4Cl", "space_group": "C2/m", "property": "relaxed structure and formation energy", "method": {"name": "r²SCAN", "program": "dft", "known_error": "On oxides and halides in our tests, it missed measured formation enthalpies by 0.07 eV per atom and volumes by 1% on average. Its competing phases and elements may have used any of our builds. Put on one zero, their energies agreed within 0.13 meV per atom in nine of ten, but about one magnetic run in fifty ended in another state."}, "notes": ["A learned potential took the relaxation's first steps, and DFT finished it. No distortion of lower symmetry was looked for, except any that an order of spins or orbitals brings, so the crystal may be unstable against one.", "The hull is built from a list of measured and predicted phases of these elements, in the same method. Most of those were relaxed by a learned potential and then loosely by DFT, which in a few left the potential's cell as it was.", "In our tests the cohesive energies of 22 transition metals missed by 0.4 eV per atom on average, and a compound carries its elements' errors in proportion.", "A label such as O1 counts that element's sites, in the structure's order.", "The formation energy is relative to fcc Ce, bcc Nb, O₂ molecules and Cl₂ molecules.", "Our list of phases has no other structure of this formula, so none was compared.", "The gap in r²SCAN is typically 20 to 30% too narrow, by our tests."], "structure": {"cell": {"a": 10.602, "b": 7.237, "c": 6.943, "beta": 109.14}, "sites": [["Ce", "4i", 0.232, 0, 0.1248], ["Nb", "4i", 0.3671, 0, 0.7402], ["O", "4i", 0.3064, 0, 0.4625], ["O", "4i", 0.4487, 0, 0.1702], ["O", "8j", 0.2084, 0.3051, 0.1596], ["Cl", "4i", 0.0047, 0, 0.7655]], "relaxed_in": "r²SCAN", "before_relaxation": {"source": "a calculated one from the Alexandria database", "space_group": "C2/m", "cell": {"a": 10.647, "b": 7.335, "c": 7.059, "beta": 108.72}, "sites": [["Ce", "4i", 0.2326, 0, 0.1283], ["Nb", "4i", 0.3649, 0, 0.7366], ["O", "4i", 0.2992, 0, 0.4594], ["O", "4i", 0.4494, 0, 0.1803], ["O", "8j", 0.206, 0.3036, 0.1576], ["Cl", "4i", 0.0086, 0, 0.7733]]}}, "values": {"formation_energy_eV_per_atom": -2.986, "energy_above_hull_meV_per_atom": 60, "cohesive_energy_eV_per_atom": 6.28, "band_gap_eV": 1.6, "gap_is_direct": false, "least_direct_gap_eV": 1.66, "density_g_per_cm3": 4.39, "volume_Å3_per_atom": 17.97, "magnetic_order": "none", "dimensions_of_bonding": 3, "is_polar": false, "nearest_neighbours_Å": {"Nb–O": 1.82, "Ce–O": 2.21, "Ce–Cl": 2.84}, "neighbours": {"Ce": "6 O (2 at 2.21, 2 at 2.24 and 2 at 2.67 Å) and 2 Cl at 2.84 and 2.85 Å [CeO₆Cl₂ triangular dodecahedron]", "Nb": "4 O (1 at 1.82, 1 at 1.85 and 2 at 1.87 Å) [NbO₄ tetrahedron, angles 98 to 114°]", "O1": "1 Nb at 1.82 Å and 1 Ce at 2.21 Å", "O2": "1 Nb at 1.85 Å and 1 Ce at 2.21 Å", "O3": "1 Nb at 1.87 Å and 2 Ce at 2.24 and 2.67 Å", "Cl": "2 Ce at 2.84 and 2.85 Å (109° apart)"}, "shortest_distances_of_other_pairs_Å": {"Ce–Nb": 3.42, "Nb–Nb": 3.78}, "lowest_mixture_of_other_formulas": [{"formula": "Nb2O5", "space_group": "C2/c", "share_of_atoms": 0.5, "formation_energy_eV_per_atom": -2.889, "structure_is_from": "the Materials Project"}, {"formula": "CeOCl2", "space_group": "Pbam", "share_of_atoms": 0.286, "formation_energy_eV_per_atom": -2.818, "structure_is_by_analogy": true}, {"formula": "CeO2", "space_group": "Fm-3m", "share_of_atoms": 0.214, "formation_energy_eV_per_atom": -3.718, "structure_is_from": "the Materials Project"}], "energy_above_that_mixture_meV_per_atom": 60}, "notes_on_the_results": {"notes": ["Through its 6 O and 2 Cl, Ce shares edges with 3 Ce and 1 Nb, and corners with 4 Nb. Through its 4 O, Nb shares an edge with 1 Ce, and corners with 4 Ce.", "No moments survive from a start with parallel spins.", "The band gap is indirect, from Γ to the zone-boundary point k = (0, 0, 0.5). The least direct gap lies at Γ. Here k is in the reciprocal axes of the conventional cell."]}, "run_times": {"relaxation_and_ground_state": ["The learned potential PET-MAD, first guess at the structure, which DFT may not use (14 atoms): 14 s on 4 vCPUs (AMD EPYC).", "r²SCAN single point, 2 runs (14 atoms): 35 s (144 k-points) and 38 s (48 k-points, spin-polarised) on 4 vCPUs (Intel Xeon).", "r²SCAN relaxation (14 atoms, 48 k-points, 9 steps): 11 s on 16 vCPUs (Intel Xeon).", "r²SCAN single point with band energies (14 atoms, 48 k-points, bands at 60 k-points): 8 s on 16 vCPUs (Intel Xeon).", "r²SCAN single point with band energies (14 atoms, 48 k-points, bands at 34 k-points): 28 s on 4 vCPUs (Intel Xeon).", "Together these used 13 vCPU-minutes."]}}